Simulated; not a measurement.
{"formula": "ScPt6Sn", "space_group": "P4/mmm", "property": "Mössbauer parameters", "of": {"nucleus": "119Sn"}, "method": {"name": "r²SCAN", "program": "dft", "known_error": "In our tests its isomer shifts missed 27 measured ones by 0.12 mm/s on average, and its splittings were typically a quarter off, and too large for tin(II)."}, "notes": ["The parameters are for atoms at rest. Velocities are for the γ ray of 23.87 keV. The splitting has the sign of eQVzz, for the excited level's tabulated quadrupole moment Q of −132 mb (Stone, IAEA, INDC(NDS)-0833, 2021).", "The isomer shift is against CaSnO₃ or SnO₂, from the density at the nucleus by a straight line that is fitted to the measured shifts of 27 sites. How well it ranks similar crystals hasn't been tested.", "Spin–orbit coupling is left out, which can move the gradients at and beside Pt and Sn. In our tests it moved some heavy elements' by next to nothing, and Bi's in Bi₂Se₃ by over half."], "structure": {"cell": {"a": 3.998, "c": 8.021}, "sites": [["Sc", "1a", 0, 0, 0], ["Pt", "1c", 0.5, 0.5, 0], ["Pt", "1d", 0.5, 0.5, 0.5], ["Pt", "4i", 0, 0.5, 0.2456], ["Sn", "1b", 0, 0, 0.5]], "relaxed_in": "r²SCAN", "starting_structure": "a calculated one from the Alexandria database"}, "values": {"sites": {"Sn": {"isomer_shift_mm_per_s": 1.47, "quadrupole_splitting_mm_per_s": -0.13, "Vzz_1e21_V_per_m2": 1.55, "asymmetry": 0, "Vzz_axis": "along c"}}}, "ground_state": {"method": "r²SCAN", "program": "dft", "energy_above_hull_meV_per_atom": 0, "magnetic_order": "none"}, "notes_on_the_results": {"notes": ["By Löwdin's projections, Sn's valence shell holds 1.47 s and 2.61 p electrons, of which the p orbital along the axis of Vzz holds 0.88 electrons, and the two across it 0.87 each on average. These counts move charge from anions to cations, so they compare only between sites with like neighbours, and to about 0.03 electron. In our tests an imbalance of under 0.2 electron followed the gradient poorly. In a few test crystals an s electron was worth about +3.6 mm/s of shift, and a p electron −0.4."]}, "run_times": {"this_property": ["r²SCAN single point with electric field gradients (8 atoms, 3,072 k-points): 18 s on 16 vCPUs (AMD EPYC).", "r²SCAN single point with electric field gradients (8 atoms, 1,440 k-points): 29 s on 4 vCPUs (AMD EPYC).", "r²SCAN single point (8 atoms, 648 k-points): 22 s on 4 vCPUs (AMD EPYC).", "Together these used 8.2 vCPU-minutes."]}}